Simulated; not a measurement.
{"formula": "Zr6Rh2N", "space_group": "C2/m", "property": "optical response and colour of a metal", "method": {"name": "r²SCAN", "program": "dft", "known_error": "In our tests on 21 metals, its reflectance near 633 nm missed the measured one by 4 percentage points in the median, but by 19 to 28 in copper, TiN and AuAl₂, and in an earlier test by 38 in VN."}, "notes": ["The spectrum is that of independent particles, without local fields or spin–orbit coupling. The free electrons' damping isn't calculated, but taken as 0.1 eV. The transitions between bands are smeared by 0.1 eV, and their lifetimes, which would smooth peaks and dips, are left out.", "A reflectance is a flat surface's at normal incidence, and the colour is that of its mirror reflection in daylight. They and ε are means over polarisations. The film is free-standing and has that mean ε, and the sunlight is AM1.5G. The sphere is far smaller than the wavelength, and a value for a range is a mean over photon energy.", "The lowest plasmon is taken as the first energy at which ε₁ rises through zero with an ε₂ under 2, or under 5 if that zero is sharp. The strongest peak of energy loss can lie far higher. Over 8 eV ε₁ often grazes zero, so the plasmon can be many eV wide, and another zero could have counted. Its energy hasn't been tested against measurement."], "structure": {"cell": {"a": 11.229, "b": 3.344, "c": 9.028, "beta": 90.09}, "sites": [["Zr", "4i", 0.0649, 0, 0.7642], ["Zr", "4i", 0.3679, 0, 0.5557], ["Zr", "4i", 0.3688, 0, 0.9406], ["Rh", "4i", 0.2404, 0, 0.2667], ["N", "2a", 0, 0, 0]], "relaxed_in": "r²SCAN", "starting_structure": "a calculated one from the Alexandria database"}, "values": {"unscreened_plasma_energy_of_free_electrons_eV": 2.98, "least_unscreened_plasma_energy_over_polarisations_eV": 2.64, "polarisation_of_plasmon_and_onset": "in the direction in which the crystal conducts best", "lowest_plasmon_eV": 14.21, "interband_onset_eV": null, "reflectance_percent": {"450 nm": 51, "550 nm": 56, "633 nm": 58, "650 nm": 58}, "permittivity_at_633_nm": {"ε1": -3.1, "ε2": 23}, "interband_ε2": {"0.5 eV": 68, "0.75 eV": 51, "1 eV": 41, "1.25 eV": 31, "1.5 eV": 28, "2 eV": 22, "3 eV": 13, "5 eV": 10}, "plasmonic_quality_−ε1/ε2_at_633_nm": 0.14, "colour_CIELAB": {"L*": 79, "a*": 0, "b*": 5, "C*": 5}, "sunlight_absorbed_by_an_opaque_piece_percent": 41, "daylight_through_a_10_nm_film_percent": 23, "width_of_hyperbolic_range_eV": 0.0, "absorption_of_a_small_sphere_in_water_um2_per_um3": {"400 to 700 nm": 16, "700 to 1350 nm": 4.7}, "mean_interband_ε2_from_800_to_2500_nm": 41}, "ground_state": {"method": "r²SCAN", "program": "dft", "energy_above_hull_meV_per_atom": 10, "magnetic_order": "none"}, "notes_on_the_results": {"notes": ["The free electrons' plasma energy is 2.98 eV (3.5 along b, 2.8 at 14° from c and 2.6 at 14° from a). The plasmon is given for light polarised in the direction in which the crystal conducts best. That polarisation's ε₁ first rises through zero at 1.45 eV, but with an ε₂ of 31 that is too damped to count as a plasmon. The lowest zero that is sharp, or has little loss, is the plasmon at 14.21 eV.", "For light polarised in the direction in which the crystal conducts best, the ε₂ of the transitions between bands is already over 1 at 0.3 eV, the lowest energy that is looked at, so no onset is given. A clear window, in which it stays under 1 just above the plasmon, is looked for only where the plasmon lies under 5 eV.", "At 633 nm, by axis, ε is −8.3 + 27i along b, −2.8 + 21i at 7° from a and 1.7 + 20i nearly perpendicular to the ab plane. Depending on the polarisation, the reflectance runs from 52 to 65%, a contrast of 12 points by the unrounded values.", "The absorption of a small sphere of it in water has no strong, clear peak between 0.5 and 5 eV, but rises to 51 μm² per μm³ by 5 eV. The sphere's plasmon needs ε₁ near −3.5 and a small ε₂.", "From 2.46 eV to 3.46 eV, ε₁ is negative for one polarisation and positive for another, and that is the widest of several such stretches. But to count as hyperbolic it has to be larger in size than ε₂ in both, and no such range is 0.05 eV wide. Within that stretch it comes nearest at 3.30 eV, where ε is −1.9 + 11i along b and 1.9 + 10i at 28° from c."]}, "run_times": {"this_property": ["r²SCAN single point with independent-particle optics (9 atoms, 400 k-points, 147 bands, k·p interpolation between the k-points): 48 s on 16 vCPUs (AMD EPYC)."]}}